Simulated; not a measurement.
{"formula": "Au6In", "space_group": "R-3", "property": "orbital make-up of the electronic states", "method": {"name": "r²SCAN, with Löwdin's projections of the states", "program": "our DFT code", "known_error": "In our tests on 61 crystals, our DFT code and VASP agreed within 0.05 eV on a centre and 1 point on a share nine times in ten, but another choice of orbitals often changes a share by 10 to 60% of itself, and typically moves a centre by 0.1 eV, or by 0.3 for an early metal's d and 0.7 for a metal's p."}, "notes": ["Our DFT code projects the states on free atoms' orbitals, made orthogonal by Löwdin's method, and our own script averages over energy, so counts and shares are approximate.", "A shell's centre is the mean energy of the middle 80% of its filled states, over all its element's atoms, and its marks are the means around their 10% and 90% points. Its count includes its share of the bonds, so a formally empty shell has one too.", "Energies are from the Fermi level, and states are counted down to −12 eV, or −17 for In 5s and In 5p. A shell may have gaps between its marks, so its centre is a mean and needn't be a level. Weight in a distant band can pull a mark far out, and the centre too.", "Densities of states are of both spins, and are converged to about 5%, except beside narrow peaks and in dips. Those at the Fermi level are averaged over about 0.1 eV, so beside a steep edge they take in its tail.", "These states are calculated without spin–orbit coupling, which would split Au 5d and In 5p."], "caution": "Some of these results are doubtful; see the notes after them.", "values": {"filled_shells": {"Au 5d": {"electrons_per_atom": 9.7, "centre_eV": -4.42, "lower_mark_eV": -6.3, "upper_mark_eV": -2.6}, "In 5s": {"electrons_per_atom": 1.2, "centre_eV": -6.2, "lower_mark_eV": -9.5, "upper_mark_eV": -1.1}, "In 5p": {"electrons_per_atom": 2.4, "centre_eV": -4.36, "lower_mark_eV": -8.0, "upper_mark_eV": -0.6}}, "states_at_the_fermi_level_per_eV_per_atom": 0.31, "mean_states_per_eV_per_atom_in_ranges_from_the_fermi_level": {"−1.5 to 0 eV": 0.31, "−0.3 to 0 eV": 0.3, "0 to 0.3 eV": 0.3, "0 to 1.5 eV": 0.27}, "shares_at_the_fermi_level_percent": {"Au 5d": 27, "In 5p": 18, "In 5s": 7, "the rest": 48}, "states_at_the_fermi_level_per_eV_per_atom_of_its_element": {"Au 5d": 0.096, "In 5s": 0.15, "In 5p": 0.4}}, "structure": {"cell": {"a": 12.315, "c": 2.914}, "sites": [["Au", "18f", 0.0524, 0.2421, 0.6324], ["In", "3a", 0, 0, 0]], "relaxed_in": "r²SCAN", "starting_structure": "a calculated one from the Alexandria database"}, "ground_state": {"method": "r²SCAN", "program": "our DFT code", "energy_above_hull_meV_per_atom": 66, "magnetic_order": "none"}, "notes_on_the_results": {"notes": ["Within 1.5 eV of the Fermi level the density of states, per eV and atom and averaged over about 0.1 eV, is highest (0.35) at −1.45 eV. Within 1.5 eV of the Fermi level it is lowest (0.25) at +1.10 eV.", "The rest of the states lies in shells that aren't named, such as most elements' outer s, or in no orbital, as between the atoms. At the Fermi level it is so large that the named shells are a poor description. Most metals' empty p shells aren't projected on, so their neighbours' counts and shares take in part of that weight."]}, "run_times": {"this_property": ["Our DFT code, r²SCAN single point with density of states (7 atoms, 13×13×13 k-mesh, 23×23×23 k-mesh for the density of states): 76 s on 16 vCPUs (AMD EPYC)."]}}